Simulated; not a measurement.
{"formula": "SmTl3", "space_group": "Pm-3m", "property": "surface energy and work function", "of": {"face": "(1 1 0)", "terminations": ["SmTl, with 2 Tl at 1.68 Å beneath it as cut", "2 Tl, with SmTl at 1.68 Å beneath it as cut"]}, "method": {"name": "r²SCAN on a slab", "program": "our DFT code", "known_error": "In our r²SCAN tests, work functions were 0.2 eV too low on average and up to 0.7 (37 faces of 16 crystals), and five elements' mean surface energies within 21% of measurement; compounds' are untested."}, "notes": ["The surface stress is rough: in our test on one face of a metal, it went from 0.8 to 1.9 N/m with the mesh and the thickness.", "The cut breaks 18.7 Sm–Tl (3.37 Å) and 18.7 Tl–Tl (3.37 Å) bonds per nm², for the two new faces together.", "The slab's two sides differ, so its energy and stress are their means, and any pair of numbers is in the order of the terminations.", "The slab is bare and stoichiometric. A learned potential (PET-OMat) chose its cut and starting positions, from which r²SCAN relaxed it, with its middle held. A reconstruction may have been missed, and no other thickness was tried.", "The values leave out spin–orbit coupling.", "The remaining notes are on the crystal's structure and ground state.", "Sm is calculated as trivalent, with its 4f electrons held in the core, so their moment and levels are left out. Its PAW file is pslibrary's, regenerated with an added f projector that was set by agreement with VASP.", "The ground state's values with spin–orbit coupling are our DFT code's without it, plus the changes that VASP finds in r²SCAN, since our DFT code can't add it with our PAW files that hold 4f electrons in the core."], "values": {"mean_surface_energy_J_per_m2": 0.73, "work_function_eV": [3.32, 3.83], "mean_tensile_surface_stress_averaged_over_directions_N_per_m": 1.0, "outer_atoms_move_out_from_slab_middle_A": [{"Sm": -0.32, "Tl": 0.2}, {"Tl": 0.07}]}, "structure": {"cell": {"a": 4.762}, "sites": [["Sm", "1a", 0, 0, 0], ["Tl", "3c", 0, 0.5, 0.5]], "relaxed_in": "r²SCAN", "starting_structure": "a measured one from the Crystallography Open Database", "slab": {"atoms": 20, "thickness_A": 16.8, "surface_cell": {"a": 4.76, "b": 6.73, "gamma": 90.0}}}, "ground_state": {"method": "r²SCAN", "program": "our DFT code", "energy_above_hull_meV_per_atom": 0, "magnetic_order_without_4f_moments": "none"}, "notes_on_the_results": {"notes": ["Another cut of this face gives 0.72 J/m².", "The remaining notes are on the crystal's structure and ground state.", "An estimate puts this formula's other structure higher. It rests on a stored DFT result in VASP's r²SCAN+rVV10, shifted by a fit to the scale of our DFT code's r²SCAN. Only the shift depends on a structure that a learned potential relaxed.", "Spin–orbit coupling takes the ground state's density of states at the Fermi level from 0.47 to 0.57 per eV per atom."]}, "run_times": {"this_property": ["The learned potential PET-OMat, first guess at the structure, which DFT may not use (4 atoms): 7 s on 4 vCPUs (Intel Xeon).", "The learned potential PET-OMat, screening and relaxations of candidate slabs, 3 runs (at most 112 atoms): from 23 s (1 face) to 61 s (9 faces) on 16 vCPUs, summing to 1.9 min.", "Our DFT code, r²SCAN relaxation in a fixed cell, 4 runs (cell with vacuum): from 15 s (12 atoms, 64 k-points, 5 steps) to 58 s (40 atoms, 24 k-points, 6 steps) on 16 vCPUs (AMD EPYC), summing to 2.4 min.", "Our DFT code, r²SCAN single point, 3 runs (cell with vacuum): from 14 s (24 atoms, 81 k-points) to 41 s (40 atoms, 54 k-points) on 16 vCPUs (AMD EPYC), summing to 85 s.", "Our DFT code, r²SCAN single point, 5 runs: from 14 s (4 atoms, 2,016 k-points) to 51 s (8 atoms, 1,080 k-points) on 4 vCPUs (AMD EPYC), summing to 2.7 min.", "Together these used 1.7 vCPU-hours.", "These runs were for 4 cuts of its faces together."]}}